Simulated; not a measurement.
{"formula": "Cs3Na(O2)4", "space_group": "I-42m", "property": "band gap", "method": {"name": "HSE06, without phonons or spin–orbit coupling", "program": "dft", "known_error": "We have no test on such magnets, and in our tests on 44 magnetic insulators of 3d metals HSE06 missed the measured gap by 0.7 eV on average."}, "notes": ["Coordinates of k are in the reciprocal axes of the conventional cell.", "The remaining notes are on the crystal's structure and ground state.", "r²SCAN can choose the wrong magnetic order, or give one to a crystal that really has none."], "values": {"band_gap_eV": 2.52, "gap_type": "indirect", "valence_top_at": "zone-boundary point k = (0.5, 0.5, 0)", "conduction_bottom_at": "zone-boundary point k = (0.5, 0, 0.5)", "least_direct_gap_eV": 2.55, "least_direct_gap_at": "zone-boundary point k = (0.5, 0, 0.5)", "sizes_of_the_largest_moments_within_atomic_spheres_μB": {"O": 0.33}}, "structure": {"cell": {"a": 7.87, "c": 8.294}, "sites": [["Cs", "2a", 0, 0, 0], ["Cs", "4d", 0, 0.5, 0.25], ["Na", "2b", 0, 0, 0.5], ["O", "8i", 0.1497, 0.1497, 0.308], ["O", "8i", 0.2302, 0.2302, 0.4271]], "relaxed_in": "r²SCAN", "starting_structure": "a calculated one from the Alexandria database"}, "ground_state": {"method": "r²SCAN", "program": "dft", "energy_above_hull_meV_per_atom": 44, "band_gap_eV": 0.78, "magnetic_order": "antiferromagnetic"}, "run_times": {"this_property": ["HSE06 single point with band energies (12 atoms, 3×3×3 k-mesh, bands at 4 k-points, spin-polarised): 56 s on 16 vCPUs (Intel Xeon)."]}}